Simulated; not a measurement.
{"conductor": "NiAl (CsCl type)", "boundary": "Σ3 (112)[1-10] symmetric tilt boundary", "disorientation_deg": 60.0, "guest": "Mo in place of Ni", "series": ["The resistance that guests add to the Σ3 (112)[1-10] symmetric tilt boundary of NiAl (CsCl type)", "The resistance that Mo adds to conductors' grain boundaries"], "method": "Landauer transmission at zero bias between two semi-infinite perfect crystals, from plane-wave PAW DFT in our DFT code, in r²SCAN, PBEsol and LAK (the meta-GGA of Lebeda, Aschebrock and Kümmel), all on one structure. The junction's potential comes from a slab of 86 atoms, with about 15 Å or more of each crystal, k-points that span 38 Å or more, a Gaussian smearing of 0.1 eV and no search for lower electronic states. Each crystal's potential comes from a bulk run of its own. The plane waves fade out smoothly around 480 eV in r²SCAN, 360 eV in PBEsol and 570 eV in LAK. The conductance per area, G, is averaged over the electrons' energies at 300 K, with the atoms at rest, and is summed over 986 inequivalent k-points in r²SCAN, which the program refined. With G₁ and G₂ the perfect crystals' ballistic conductances, the specific resistance is 1/G − (1/G₁ + 1/G₂)/2, a formula that takes the arriving electrons' directions to be randomised. 1 fΩ m² is 10⁻¹⁵ Ω m². Those sizes and methods are of the cell with 4.98 guests per nm². The clean boundary has the same cutoffs, in its own repeat.", "structure_found_by": "The clean boundary is flat, ordered and at 0 K. 1,011 trials on interatomic potentials, ranked by the learned potential PET-MAD, proposed its forms, at the crystal's own composition. r²SCAN relaxed the best in a periodic bicrystal, whose boundaries are about 13 Å apart, and this is the lowest that ended soundly, or the simplest that ties with it. It was then set between two perfect crystals at r²SCAN's lattice, which were held at the offset of that bicrystal's grains, and r²SCAN relaxed the 20 Å between them again, in a slab with about 7 Å or more of each. At 1.24 guests per nm², a learned potential proposed the guest's sites, r²SCAN relaxed 4 of them, and the lowest sound one was taken. Each denser cell starts from that site in a smaller repeat, with no new search, so it needn't be the lowest form at its coverage, and whether it would form wasn't calculated. Every cell was relaxed as a bicrystal with guests at one of its two boundaries, whose grains could part and slide, and then between perfect crystals as the clean one was. The guests are an ordered array, and not a random one. The dilute guest had no moment over 0.1 μB, so no cell has spin.", "tests": "On 15 ordered grain boundaries in 11 conductors, 25 Å of each crystal in the slab changed the resistance by at most 0.5%. Relaxing a region about 10 Å thicker around each of those boundaries changed its resistance by at most 2%. As a second code, SIESTA with TBtrans repeated 200 of our smaller ordered boundaries in PBEsol, on the same structures and by the same formula. Of those, 95 had a guest, and 183 were drawn at random. It gave no result on 2 more. Our DFT code's whole resistance differed from SIESTA's by a median 1.3%, and by at most 20%. In seven null tests, in which the guest was the host's own atom in a shaken supercell, the resistance came within 1.5% of the clean boundary's, and our margin for a real change is twice that. Without the refined run, what the guests add in the main method moved by a median 0.2% of the clean boundary's resistance, and by at most 3%, in 51 cells of 19 cases. A null test at copper's coherent twin was then 3.6% off, so without that run the margin is 7% at a boundary that reflects under a tenth.", "lab_check": "We found no usable measurement of what a known amount of an impurity adds to a boundary's resistance. On elemental metals' clean boundaries this method missed its lab check, as in earlier studies, since real polycrystals resisted up to several times as much.", "the_dilute_site": {"about": "In r²SCAN, PBEsol and RPBE, on r²SCAN's structures, scaled to each method's lattice, at a fixed length and at 0 K. A negative energy favours the boundary over the guest's lowest such site in the bulk. That form was also relaxed in a larger cell, of 432 sites, and these energies count from there. In 20 tests, twice the area moved such an energy by about 0.04 eV on average (3 to 6% of the mean size), and by 0.2 eV at most. The lab check above isn't of these energies.", "sort": "in place of Ni", "distance_from_the_boundary's_plane_A": 0.0}, "by_coverage": [{"guests_per_nm2": 1.24, "guests'_spacing_along_their_rows_and_between_those_A": [9.5, 8.5], "doubts": ["Some of these results are doubtful; see the notes after them."], "results": {"r²SCAN": {"specific_resistance_fOhm_m2": 0.614, "conductance_per_fOhm_m2": 0.6371, "perfect_crystal's_ballistic_conductance_per_fOhm_m2": 1.05, "percent_of_channels_reflected": 39.1, "program's_estimate_of_the_k_sum's_error_in_the_conductance_percent": 0.8}, "PBEsol": {"specific_resistance_fOhm_m2": 0.599, "conductance_per_fOhm_m2": 0.6449, "perfect_crystal's_ballistic_conductance_per_fOhm_m2": 1.05, "percent_of_channels_reflected": 38.6, "program's_estimate_of_the_k_sum's_error_in_the_conductance_percent": 0.6}, "LAK": {"specific_resistance_fOhm_m2": 0.637, "conductance_per_fOhm_m2": 0.627, "perfect_crystal's_ballistic_conductance_per_fOhm_m2": 1.04, "percent_of_channels_reflected": 40.0, "program's_estimate_of_the_k_sum's_error_in_the_conductance_percent": 0.8}}, "clean_boundary's_specific_resistance_fOhm_m2": {"r²SCAN": 0.291, "PBEsol": 0.281, "LAK": 0.306}, "added_resistance_fOhm_m2": {"r²SCAN": 0.323, "PBEsol": 0.318, "LAK": 0.331}, "added_as_percent_of_the_clean": {"r²SCAN": 111, "PBEsol": 113, "LAK": 108}, "agreement": "All 3 methods with a value have it raise the resistance, by 108% to 113%.", "in_r²SCAN": {"guest's_neighbours_within_1.25_times_its_shortest_bonds_A": {"Al": [2.51, 2.58, 2.6, 2.6, 2.64, 2.64, 2.64, 2.64], "Ni": [2.83, 2.83, 2.83, 2.83, 2.98, 2.98]}, "widening_over_the_clean_boundary_A": 0.05, "grains'_slide_from_the_start_A": 0.0, "largest_change_in_a_distance_under_3.5_A_from_the_start_A": 0.02, "guest's_Bader_charge_e": -2.52}, "notes_on_the_results": {"doubts": ["In r²SCAN and PBEsol and LAK this cell or the clean one lacks the second, refined self-consistent run, so their difference is less sure."]}}, {"guests_per_nm2": 2.49, "guests'_spacing_along_their_rows_and_between_those_A": [6.4, 6.3], "doubts": ["Some of these results are doubtful; see the notes after them."], "results": {"r²SCAN": {"specific_resistance_fOhm_m2": 0.732, "conductance_per_fOhm_m2": 0.5924, "perfect_crystal's_ballistic_conductance_per_fOhm_m2": 1.05, "percent_of_channels_reflected": 43.4, "program's_estimate_of_the_k_sum's_error_in_the_conductance_percent": 0.7}, "PBEsol": {"specific_resistance_fOhm_m2": 0.713, "conductance_per_fOhm_m2": 0.6001, "perfect_crystal's_ballistic_conductance_per_fOhm_m2": 1.05, "percent_of_channels_reflected": 42.8, "program's_estimate_of_the_k_sum's_error_in_the_conductance_percent": 0.8}, "LAK": {"specific_resistance_fOhm_m2": 0.759, "conductance_per_fOhm_m2": 0.5831, "perfect_crystal's_ballistic_conductance_per_fOhm_m2": 1.05, "percent_of_channels_reflected": 44.3, "program's_estimate_of_the_k_sum's_error_in_the_conductance_percent": 0.7}}, "clean_boundary's_specific_resistance_fOhm_m2": {"r²SCAN": 0.291, "PBEsol": 0.281, "LAK": 0.306}, "added_resistance_fOhm_m2": {"r²SCAN": 0.441, "PBEsol": 0.432, "LAK": 0.453}, "added_as_percent_of_the_clean": {"r²SCAN": 152, "PBEsol": 154, "LAK": 148}, "agreement": "All 3 methods with a value have it raise the resistance, by 148% to 154%.", "in_r²SCAN": {"guest's_neighbours_within_1.25_times_its_shortest_bonds_A": {"Al": [2.5, 2.59, 2.6, 2.6, 2.63, 2.63, 2.63, 2.63], "Ni": [2.82, 2.82, 2.82, 2.82, 3.0, 3.0]}, "widening_over_the_clean_boundary_A": 0.12, "grains'_slide_from_the_start_A": 0.0, "largest_change_in_a_distance_under_3.5_A_from_the_start_A": 0.16, "guest's_Bader_charge_e": -2.46}, "notes_on_the_results": {"doubts": ["In r²SCAN and PBEsol and LAK this cell or the clean one lacks the second, refined self-consistent run, so their difference is less sure."]}}, {"guests_per_nm2": 4.98, "guests'_spacing_along_their_rows_and_between_those_A": [4.0, 5.0], "doubts": ["Some of these results are doubtful; see the notes after them."], "results": {"r²SCAN": {"specific_resistance_fOhm_m2": 1.11, "conductance_per_fOhm_m2": 0.4843, "perfect_crystal's_ballistic_conductance_per_fOhm_m2": 1.05, "percent_of_channels_reflected": 53.7, "program's_estimate_of_the_k_sum's_error_in_the_conductance_percent": 0.6}, "PBEsol": {"specific_resistance_fOhm_m2": 1.09, "conductance_per_fOhm_m2": 0.4904, "perfect_crystal's_ballistic_conductance_per_fOhm_m2": 1.05, "percent_of_channels_reflected": 53.3, "program's_estimate_of_the_k_sum's_error_in_the_conductance_percent": 0.6}, "LAK": {"specific_resistance_fOhm_m2": 1.11, "conductance_per_fOhm_m2": 0.4848, "perfect_crystal's_ballistic_conductance_per_fOhm_m2": 1.04, "percent_of_channels_reflected": 53.6, "program's_estimate_of_the_k_sum's_error_in_the_conductance_percent": 0.6}}, "clean_boundary's_specific_resistance_fOhm_m2": {"r²SCAN": 0.291, "PBEsol": 0.281, "LAK": 0.306}, "added_resistance_fOhm_m2": {"r²SCAN": 0.819, "PBEsol": 0.807, "LAK": 0.8}, "added_as_percent_of_the_clean": {"r²SCAN": 282, "PBEsol": 287, "LAK": 261}, "agreement": "All 3 methods with a value have it raise the resistance, by 261% to 287%.", "in_r²SCAN": {"guest's_neighbours_within_1.25_times_its_shortest_bonds_A": {"Al": [2.45, 2.51, 2.62, 2.62, 2.68, 2.68, 2.69, 2.69], "Ni": [2.79, 2.79, 2.79, 2.79, 3.08, 3.08]}, "widening_over_the_clean_boundary_A": 0.24, "grains'_slide_from_the_start_A": 0.01, "largest_change_in_a_distance_under_3.5_A_from_the_start_A": 0.14, "guest's_Bader_charge_e": -2.15}, "notes_on_the_results": {"doubts": ["In r²SCAN and PBEsol and LAK this cell or the clean one lacks the second, refined self-consistent run, so their difference is less sure."]}}], "the_boundary": {"about": "In r²SCAN, for the clean boundary in the periodic bicrystal. A bond joins unlike atoms within 3.1 Å. An atom is disturbed if its neighbours lie, as a root mean square, over a tenth of the shortest bond from their places in either grain.", "lattice_constants_A": [2.864, 2.864, 2.864], "energy_J_m2": 0.427, "excess_volume_A3_per_A2": 0.12, "repeat's_area_A2": 20.1, "the_boundary's_plane_is": "a mirror", "disturbed_atoms_per_nm2": 29.9, "net_bonds_missing_per_nm2": 10.0, "shortest_distances_A": {"bicrystal": {"Al–Al": 2.61, "Al–Ni": 2.43, "Ni–Ni": 2.52}, "bulk": {"Al–Al": 2.86, "Al–Ni": 2.48, "Ni–Ni": 2.86}}}, "structure_at_4.98_guests_per_nm2": {"guest's_place_among_the_atoms_between_counted_from_0": 16, "repeat_in_the_plane_A": [[4.05, 0.0, 0.0], [0.0, 4.9602, 0.0]], "lower_crystal": {"fills_the_heights_below_A": 2.975, "vectors_A": [[4.05, 0.0, 0.0], [0.0, 4.9602, 0.0], [-2.025, 1.6534, 1.1691]], "atoms_A": [["Ni", 1.013, 3.335, 3.559], ["Al", 1.013, 4.162, 5.898]]}, "atoms_between_A": [["Al", 1.013, 0.856, 3.561], ["Ni", 1.013, 3.333, 3.56], ["Al", 3.038, 2.511, 4.732], ["Ni", 3.038, 0.03, 4.723], ["Al", 1.013, 4.166, 5.899], ["Ni", 1.013, 1.692, 5.894], ["Al", 3.038, 0.852, 7.059], ["Ni", 3.038, 3.34, 7.074], ["Al", 1.013, 2.516, 8.248], ["Ni", 1.013, 0.019, 8.244], ["Ni", 3.038, 1.663, 9.359], ["Al", 3.038, 4.15, 9.422], ["Al", 1.013, 0.843, 10.541], ["Ni", 1.013, 3.342, 10.68], ["Al", 3.038, 2.5, 11.697], ["Ni", 3.038, 0.024, 11.778], ["Mo", 1.013, 1.427, 13.096], ["Al", 1.013, 3.933, 13.097], ["Ni", 3.038, 0.023, 14.414], ["Al", 3.038, 2.499, 14.496], ["Ni", 1.013, 3.34, 15.513], ["Al", 1.013, 0.841, 15.652], ["Al", 3.038, 4.147, 16.77], ["Ni", 3.038, 1.66, 16.834], ["Ni", 1.012, 0.015, 17.948], ["Al", 1.013, 2.513, 17.944], ["Ni", 3.038, 3.336, 19.118], ["Al", 3.038, 0.848, 19.134], ["Al", 1.013, 4.162, 20.293], ["Ni", 1.013, 1.687, 20.298], ["Al", 3.038, 2.506, 21.46], ["Ni", 3.038, 0.025, 21.47], ["Al", 1.013, 0.85, 22.632], ["Ni", 1.013, 3.328, 22.632]], "upper_crystal": {"fills_the_heights_above_A": 23.218, "vectors_A": [[-4.05, 0.0, 0.0], [0.0, -4.9602, 0.0], [2.025, -1.6534, 1.1691]], "atoms_A": [["Ni", 1.013, 4.983, 17.956], ["Al", 1.013, 4.156, 20.295]]}}, "run_times": ["r²SCAN relaxation between two leads, in our DFT code (58 atoms): 12 s on one H200.", "r²SCAN relaxation of a bicrystal and its third vector, in our DFT code, 2 runs (88 to 176 atoms): 57 to 126 s each on 32 vCPUs (AMD EPYC, Intel Xeon).", "r²SCAN relaxation of a bicrystal and its third vector, in our DFT code, 2 runs (88 to 176 atoms): 11 s each on one H200.", "r²SCAN relaxation between two leads, in our DFT code, 3 runs (58 to 232 atoms): 130 to 332 s each on 32 vCPUs (AMD EPYC, Intel Xeon).", "r²SCAN transmission in our DFT code, 2 runs (86 to 344 atoms): 40 to 265 s each on one H100.", "PBEsol transmission in our DFT code (344 atoms): 259 s on one H100.", "LAK transmission in our DFT code (344 atoms): 699 s on one H100.", "PBEsol transmission in our DFT code, 3 runs (86 to 172 atoms): 761 to 1,078 s each on 32 vCPUs (AMD EPYC, Intel Xeon).", "LAK transmission in our DFT code, 3 runs (86 to 172 atoms): 248 to 1,235 s each on 32 vCPUs (AMD EPYC).", "r²SCAN transmission in our DFT code, 2 runs (86 to 172 atoms): 445 to 1,037 s each on 32 vCPUs (AMD EPYC).", "r²SCAN relaxation of a bicrystal and its third vector, in our DFT code, 2 runs (44 atoms): 21 to 46 s each on 16 vCPUs (AMD EPYC)."]}